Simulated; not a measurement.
{"formula": "MoTeSe", "space_group": "R3m", "property": "spin–orbit splittings at the band edges", "method": {"name": "r²SCAN with spin–orbit coupling", "program": "dft", "known_error": "In our tests on 11 semiconductors with no atom heavier than tellurium, r²SCAN's split-off energies were typically 5% under the measured ones (in Carrier and Wei, arXiv:cond-mat/0403409), while its gaps are usually too narrow, and its spin splittings have had only one test against measurement (Sakano et al., arXiv:1205.3005)."}, "notes": ["The bands, and so the gap, were made self-consistent with spin–orbit coupling, with no atom moved.", "Coordinates of k are in the reciprocal axes of the conventional cell.", "The remaining notes are on the crystal's structure and ground state.", "Without spin–orbit coupling, a narrow gap in r²SCAN+rVV10 of a compound of Sb, Te, Hg or Tl can be too wide as well as too narrow."], "values": {"r²SCAN_gap_without_the_coupling_eV": 0.84, "r²SCAN_gap_with_the_coupling_eV": 0.82, "valence_top_at": "zone-boundary point k = (0, 0, 1.5)", "conduction_bottom_at": "near k = (0.2, 0.2, 0)", "valence_spin_splitting_meV": 0, "valence_spin_splitting_coefficient_α_eV_Å": "under 0.05", "conduction_spin_splitting_meV": 28}, "structure": {"cell": {"a": 3.426, "c": 20.419}, "sites": [["Mo", "3a", 0, 0, 0], ["Te", "3a", 0, 0, 0.2426], ["Se", "3a", 0, 0, 0.4117]], "relaxed_in": "r²SCAN+rVV10", "starting_structure": "a calculated one from the Open Quantum Materials Database"}, "ground_state": {"method": "r²SCAN+rVV10", "program": "dft", "energy_above_hull_meV_per_atom": 27, "magnetic_order": "none"}, "notes_on_the_results": {"notes": ["Without the coupling, neither edge is a threefold level that lies clear of the other bands, so no split-off energy is given.", "Spins at the valence edge: the band's two branches lie within 1 meV of each other. Near the zone-boundary point k = (0, 0, 1.5) they have no splitting that is linear in k, or one with a coefficient under 0.05 eV Å. The fit gives about 0.047, which is too small to be resolved here.", "Spins at the conduction edge: the band's two branches lie 28 meV apart. The edge is a valley away from the k-points at which time reversal makes them meet, so it has no linear coefficient."]}, "run_times": {"this_property": ["r²SCAN single point, 2 runs (3 atoms): 6 s (196 k-points) and 6 s (578 k-points) on 4 vCPUs (AMD EPYC).", "r²SCAN single point with band energies, 3 runs (3 atoms, 432 k-points): from 7 s (bands at 26 k-points) to 14 s (bands at 209 k-points) on 4 vCPUs (AMD EPYC), summing to 28 s.", "r²SCAN+SOC single point with band energies (3 atoms, 256 k-points, with a search for the band edges over many further k-points): 18 s on 4 vCPUs (AMD EPYC).", "Together these used 3.9 vCPU-minutes."]}}